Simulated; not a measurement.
{"material": "amorphous Al₆₆Hf₂₄Y₁₀ oxide", "nominal_atomic_percent": {"Al": 25.19, "Hf": 9.16, "O": 61.83, "Y": 3.82}, "how_its_cells_were_made": "The learned potential PET-MAD-S 1.6 cooled 6 melts of about 100 atoms (starting temperature 3500 to 4500 K) at 76 to 98 K/ps, with its pressure corrected to DFT's, to 45% of their starting temperature, and then to 300 K in a few ps. VASP, in r²SCAN+rVV10 without spin, then relaxed each glass's atoms and volume at 0 K. Springs kept the hot anions from pairing. So fast a quench leaves more disorder than a real glass has, and the composition may really crystallise or unmix.", "cell": "Number 4 of 6. One cell's values scatter about the glass's.", "atoms_in_the_cell": {"Al": 25, "Hf": 10, "O": 62, "Y": 3}, "structure": {"method": "A learned potential's quench, last relaxed in r²SCAN+rVV10 by our DFT code.", "cubic_cell_side_angstrom": 10.604, "positions_angstrom": {"Al": [[3.74, 1.17, 7.7], [3.82, 9.11, 9.29], [7.64, 6.06, 6.84], [8.45, 0.62, 8.01], [2.87, 8.1, 1.02], [6.41, 3.57, 4.02], [4.72, 1.32, 2.47], [3.41, 3.98, 9.72], [2.03, 6.79, 8.83], [2.03, 7.59, 3.53], [5.59, 8.69, 2.4], [2.4, 0.05, 3.04], [3.42, 8.61, 6.34], [1.75, 2.9, 1.62], [2.32, 0.89, 0.01], [6.16, 7.99, 5.55], [9.87, 6.52, 8.88], [0.45, 5.92, 1.12], [4.16, 5.62, 5.39], [3.11, 3.91, 7.14], [1.03, 9.84, 5.3], [8.09, 7.17, 0.79], [7.71, 10.16, 2.3], [10.33, 8.87, 7.18], [6.97, 8.94, 8.14]], "Hf": [[5.45, 0.32, 5.17], [6.58, 3.85, 0.29], [5.46, 6.51, 9.58], [6.02, 0.65, 10.38], [0.78, 1.61, 7.56], [6.14, 3.24, 7.62], [1.46, 4.85, 4.1], [9.19, 3.52, 6.32], [9.31, 0.99, 4.09], [9.46, 1.71, 0.36]], "O": [[8.74, 7.46, 9.83], [2.45, 4.89, 5.8], [0.47, 7.52, 8.02], [9.35, 9.81, 2.93], [7.38, 0.28, 3.96], [8.76, 9.44, 7.64], [3.8, 10.31, 6.46], [2.48, 2.97, 0.07], [9.81, 1.12, 9.02], [4.58, 7.27, 5.97], [9.39, 6.39, 1.78], [0.77, 1.42, 0.82], [2.73, 5.12, 8.52], [5.68, 10.36, 1.76], [6.67, 6.17, 0.52], [5.67, 8.83, 4.11], [5.3, 1.63, 6.69], [6.64, 2.35, 9.52], [2.23, 8.58, 5.05], [2.98, 8.2, 7.96], [4.56, 4.84, 0.13], [2.17, 1.0, 8.87], [5.41, 2.23, 1.07], [10.3, 4.16, 4.66], [9.17, 5.64, 7.53], [8.62, 3.53, 0.44], [4.46, 0.24, 9.16], [6.77, 4.2, 2.34], [2.75, 9.64, 0.04], [2.98, 1.19, 1.78], [5.45, 2.12, 3.89], [7.64, 7.04, 5.31], [9.96, 1.51, 5.94], [0.91, 10.18, 7.0], [0.52, 4.29, 1.85], [0.08, 3.43, 7.61], [5.34, 4.98, 4.22], [3.15, 6.28, 3.92], [5.57, 8.57, 9.49], [8.07, 2.93, 4.41], [9.58, 2.01, 2.45], [2.21, 9.01, 2.49], [0.53, 6.68, 3.88], [0.61, 6.05, 9.98], [6.35, 9.45, 6.51], [3.35, 7.24, 10.06], [4.46, 7.6, 1.74], [6.41, 4.8, 8.98], [2.72, 3.74, 2.9], [7.97, 0.46, 0.8], [4.72, 4.52, 6.7], [7.14, 10.53, 8.92], [1.01, 0.43, 4.04], [7.91, 2.14, 7.26], [4.12, 2.93, 8.51], [10.15, 8.87, 5.4], [1.91, 6.72, 1.68], [7.27, 4.43, 6.31], [2.52, 2.26, 6.7], [6.68, 7.15, 7.83], [7.36, 8.37, 1.97], [3.97, 0.21, 3.78]], "Y": [[4.35, 5.37, 2.32], [9.21, 7.79, 3.82], [9.01, 4.08, 2.68]]}}, "density": {"method": "The volume that VASP's r²SCAN+rVV10 gave after the learned potential's quench.", "known_error": "It was 4% from the measured density (root mean square) in 45 oxide glasses and dense films.", "g_per_cm3": 5.18}, "thermal_conductivity": {"method": "Calculated by the harmonic theory of Allen and Feldman, in r²SCAN+rVV10 without spin, by our plane-wave PAW DFT code. That relaxed the cell's atoms again at its volume, to 0.003 eV/Å, and found its force constants by perturbation theory, at 500 eV and Γ. They were interpolated to 4×4×4 wavevectors, with the long-ranged forces of the Born charges. A mode's diffusivity sums its couplings to the others by the heat flux, and we gave that sum's delta function a Gaussian's standard deviation of 1.4 meV, which is four spacings of the lower half of the modes. The modes have Bose–Einstein statistics, and the structure is frozen at every temperature. Anharmonicity, the long free paths of sound waves, any electrons' heat and a film's interfaces are left out.", "known_error": "It usually reads low, and it failed its check on films. For about 55 bulk oxide glasses at room temperature, it gave a median 0.8 of the measured value, and 0.65 to 1.1 for eight in ten. About a quarter of those were measured as diffusivities, which we multiplied by our own heat capacities. For 19 oxide and nitride films the median was 0.8 too, but that range was 0.5 to 1.6, and it predicted the changes between one laboratory's films no better than assuming none. In–Zn and In–Ga–Zn oxides read 0.45 to 0.75, and no oxide of Hf or Zr could be checked. Other temperatures are nearly unchecked, and the cold values can be much lower still, as Si₃N₄'s was at 100 K.", "at_300_k_w_per_m_k": 1.02, "along_x_y_and_z_at_300_k_w_per_m_k": [1.0, 0.947, 1.09], "by_temperature_w_per_m_k": {"100 K": 0.42, "150 K": 0.633, "200 K": 0.799, "250 K": 0.923, "300 K": 1.02, "400 K": 1.13, "500 K": 1.2, "600 K": 1.25}}, "dielectric_response": {"method": "Perturbation theory in r²SCAN+rVV10 by our DFT code, on a shifted 2×2×2 mesh, with the ions' part from the harmonic modes at Γ. One soft mode can dominate that part in a cell.", "known_error": "These weren't themselves checked against measurements. In 356 oxide cells both constants were a median 2% above those of a method in VASP, whose static constant erred by about 25% against measured oxides. That one was 1.6 to 1.8 times too high for five of nine films with much La or Zr, and only 0.4 to 0.6 of the four highest measured constants, those of Nb₂O₅, SrTa₂O₆, LaLuO₃ and a bismuth borate.", "electronic_dielectric_constant": 3.28, "static_dielectric_constant": 10.6, "mean_born_charges_e": {"Al": 2.82, "Hf": 4.6, "O": -2.05, "Y": 3.58}}, "run_times": ["r²SCAN+rVV10 relaxation, perturbation theory with a field and Allen–Feldman sums in our DFT code (100 atoms): 576 s on 16 vCPUs (AMD EPYC)."]}